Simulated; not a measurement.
{"formula": "RbTlHfS3", "space_group": "P2_1/m", "property": "relaxed structure and formation energy", "method": {"name": "r²SCAN+rVV10", "program": "our DFT code"}, "notes": ["A learned potential took the relaxation's first steps, and DFT finished it. No distortion of lower symmetry was looked for, except any that an order of spins or orbitals brings, so the crystal may be unstable against one.", "The values with spin–orbit coupling rest on a further run, with no atom moved. All the others leave it out. In our tests on six compounds, our DFT code and VASP differed by 0.01 eV per atom on average in the coupling's effect on the formation energy.", "The hull is built from a list of measured and predicted phases of these elements, in the same method. Most of those were relaxed by a learned potential and then loosely by DFT, which in a few left the potential's cell as it was.", "In our tests the cohesive energies of 22 transition metals missed by 0.4 eV per atom on average, and a compound carries its elements' errors in proportion.", "Without spin–orbit coupling, which lowers free atoms of Tl, Pb, Bi and Po, the cohesive energy is too high.", "A label such as S1 counts that element's sites, in the structure's order.", "The formation energy is relative to bcc Rb, hcp Tl, hcp Hf and orthorhombic S₈.", "Our list of phases has no other structure of this formula, so none was compared.", "The gap in r²SCAN+rVV10 is typically 20 to 30% too narrow, by our tests."], "structure": {"cell": {"a": 7.972, "b": 3.778, "c": 10.394, "beta": 97.26}, "sites": [["Rb", "2e", 0.2444, 0.25, 0.4684], ["Tl", "2e", 0.962, 0.25, 0.8535], ["Hf", "2e", 0.5875, 0.25, 0.1639], ["S", "2e", 0.32, 0.25, 0.9831], ["S", "2e", 0.5453, 0.25, 0.718], ["S", "2e", 0.8627, 0.25, 0.2988]], "relaxed_in": "r²SCAN+rVV10", "before_relaxation": {"source": "a calculated one from the Open Quantum Materials Database", "space_group": "P2_1/m", "cell": {"a": 8.033, "b": 3.821, "c": 10.537, "beta": 96.89}, "sites": [["Rb", "2e", 0.2467, 0.25, 0.4723], ["Tl", "2e", 0.9638, 0.25, 0.8533], ["Hf", "2e", 0.5866, 0.25, 0.1625], ["S", "2e", 0.322, 0.25, 0.9827], ["S", "2e", 0.5459, 0.25, 0.7209], ["S", "2e", 0.8585, 0.25, 0.2967]]}}, "values": {"formation_energy_eV_per_atom": -1.45, "energy_above_hull_meV_per_atom": 4, "cohesive_energy_eV_per_atom": 4.63, "band_gap_eV": 1.55, "gap_is_direct": false, "least_direct_gap_eV": 1.6, "density_g_per_cm3": 6.04, "volume_Å3_per_atom": 25.88, "magnetic_order": "none", "formation_energy_with_spin_orbit_eV_per_atom": -1.426, "band_gap_with_spin_orbit_eV": 1.54, "least_direct_gap_with_spin_orbit_eV": 1.59, "dimensions_of_bonding": 3, "is_polar": false, "nearest_neighbours_Å": {"Hf–S": 2.45, "Tl–S": 2.93, "Rb–S": 3.27}, "neighbours": {"Rb": "6 S at 3.27 to 3.32 Å", "Tl": "6 S (3 at 2.93 to 3.00 and 3 at 3.44 to 3.53 Å) and 4 Tl (2 at 3.57 and 2 at 3.78 Å)", "Hf": "6 S at 2.45 to 2.66 Å [HfS₆ octahedron, angles 81 to 97°]", "S1": "3 Hf (2 at 2.59 and 1 at 2.66 Å) and 1 Tl at 3.00 Å", "S2": "2 Hf at 2.55 Å (95° apart), 3 Rb (1 at 3.30 and 2 at 3.31 Å) and 1 Tl at 3.44 Å", "S3": "1 Hf at 2.45 Å, 2 Tl at 2.93 Å and 3 Rb (2 at 3.27 and 1 at 3.32 Å)"}, "shortest_distances_of_other_pairs_Å": {"Rb–Rb": 3.78, "Hf–Hf": 3.78}, "lowest_mixture_of_other_formulas": [{"formula": "Rb2HfS3", "space_group": "Pnma", "share_of_atoms": 0.5, "formation_energy_eV_per_atom": -1.735, "structure_is_from": "Alexandria"}, {"formula": "Tl2HfS3", "space_group": "P2_1/m", "share_of_atoms": 0.5, "formation_energy_eV_per_atom": -1.174, "structure_is_by_analogy": true}], "energy_above_that_mixture_meV_per_atom": 4}, "notes_on_the_results": {"notes": ["Through its 6 S, Tl shares edges with 4 Tl and 5 Hf, and corners with 3 Hf. Through its 6 S, Hf shares edges with 5 Tl and 4 Hf, and corners with 3 Tl. That count leaves out Rb.", "No moments survive from a start with parallel spins.", "The band gap is indirect, from the zone-boundary point k = (0.5, 0, 0) to a point near k = (0.23, 0, −0.01). At their nearest, the two edges' k-points lie 0.22 Å⁻¹ apart. The least direct gap lies at the zone-boundary point k = (0.5, 0, 0). Here k is in the reciprocal axes of the conventional cell."], "on_the_method": {"known_error": "On compounds with a large volume per atom in our tests, it missed measured formation enthalpies by 0.06 eV per atom and volumes by 1.7% on average. Its competing phases and elements may have used any of our builds. Put on one zero, their energies agreed within 0.13 meV per atom in nine of ten, but about one magnetic run in fifty ended in another state."}}, "run_times": {"relaxation_and_ground_state": ["The learned potential PET-MAD, first guess at the structure, which DFT may not use (12 atoms): 12 s on 4 vCPUs (Intel Xeon).", "Our DFT code, r²SCAN+rVV10 single point, 2 runs (12 atoms): 10 s (24 k-points) and 14 s (30 k-points, spin-polarised) on 4 vCPUs (Intel Xeon).", "Our DFT code, r²SCAN+rVV10 single point (12 atoms, 120 k-points): 12 s on 16 vCPUs (Intel Xeon).", "Our DFT code, r²SCAN+rVV10 relaxation (12 atoms, 30 k-points, 6 steps): 12 s on 16 vCPUs (Intel Xeon).", "Our DFT code, r²SCAN+rVV10 single point with band energies (12 atoms, 30 k-points, bands at 85 k-points): 10 s on 16 vCPUs (AMD EPYC).", "Our DFT code, r²SCAN+rVV10 single point with band energies (12 atoms, 30 k-points, bands at 15 k-points): 13 s on 4 vCPUs (Intel Xeon).", "Our DFT code, r²SCAN+rVV10+SOC single point with band energies (12 atoms, 24 k-points, bands at 14 k-points): 9 s on 16 vCPUs (Intel Xeon).", "Together these used 15 vCPU-minutes."]}}